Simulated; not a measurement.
{"formula": "Ti3Ga", "space_group": "I4/mmm", "property": "magnetic ground state among collinear orders", "method": {"name": "r²SCAN", "program": "dft", "known_error": "On metals with no moment on V to Ni or in an f shell in our tests, it told rightly whether a magnet has a net moment or is an antiferromagnet in 4 of 7, gave moments to 7 of 18 that have no magnetic order, and made weak magnets' moments several times too large. Its competing phases and elements may have used any of our builds. Put on one zero, their energies agreed within 0.13 meV per atom in nine of ten, but about one magnetic run in fifty ended in another state."}, "notes": ["The moments are spins alone, and a site's is that within a sphere whose radius is about 0.4 of its atom's shortest bond.", "A label such as Ti1 counts that element's sites, in the structure's order."], "caution": "Some of these results are doubtful; see the notes after them.", "structure": {"cell": {"a": 3.907, "c": 8.586}, "sites": [["Ti", "2a", 0, 0, 0], ["Ti", "4d", 0, 0.5, 0.25], ["Ga", "2b", 0, 0, 0.5]], "relaxed_in": "r²SCAN", "starting_structure": "a calculated one from the Open Quantum Materials Database"}, "values": {"magnetic_order": "antiferromagnetic", "kind_of_order_is_decided_in_this_method": true, "net_moment_μB_per_formula_unit": 0.0, "site_moments_μB": {"Ti1": [0.57, -0.57], "Ti2": [0.46, -0.46]}, "list_of_orders": [{"order": "the ground state's order (spins opposed in half of the Ti2–Ti2 pairs at 2.76 Å and 3/4 of the Ti1–Ti2 pairs at 2.90 Å)", "energy_meV_per_magnetic_atom": -8.3}, {"order": "spins opposed in none of the Ti2–Ti2 pairs at 2.76 Å and all of the Ti1–Ti2 pairs at 2.90 Å (0.3 μB on Ti)", "energy_meV_per_magnetic_atom": 0}, {"order": "no moments", "energy_meV_per_magnetic_atom": 0.9}]}, "ground_state": {"method": "r²SCAN", "program": "dft", "energy_above_hull_meV_per_atom": 5}, "notes_on_the_results": {"notes": ["By their coarse meshes of k-points, the list's energies can be several meV off.", "The crystal lies 5 meV per atom above another structure of this formula, a measured one (COD 1523233) in space group P6_3/mmc.", "Spins are opposed in half of the Ti2–Ti2 pairs at 2.76 Å and in 3/4 of the Ti1–Ti2 pairs at 2.90 Å. DFT often gives a metal weak moments that the real one lacks, so this one's may not be real.", "This is the lowest state found from ten collinear starts. The list's distances and energies, per Ti, are from rougher runs with fewer k-points, on the structure relaxed from parallel spins. With the two compared states relaxed and with the full k-points, this state lies 9.2 meV per Ti below the state that parallel spins led to. Some spins of a parallel start turned over by themselves, so there is no relaxed parallel state to compare with.", "In its magnetic order, a distortion strains the crystal by up to 0.8% and shifts atoms by up to 0.01 Å, which is averaged out in the structure that is given."]}}